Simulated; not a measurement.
{"formula": "CsBeUS4", "space_group": "P2_1/m", "property": "band gap", "method": {"name": "HSE06, without phonons or spin–orbit coupling", "program": "dft", "known_error": "We have no test on such magnets, and in our tests on four magnetic dioxides of actinides HSE06 missed the measured gap by 0.3 eV on average."}, "notes": ["Whether the gap is direct is judged in the zone of the magnetic cell, which is twice as large as the crystal's primitive cell and folds its bands.", "HSE06 with spin–orbit coupling isn't set up here for magnets.", "Spin–orbit coupling, which is left out, splits a partly filled f shell, and may change this gap markedly.", "The remaining notes are on the crystal's structure and ground state.", "A partly filled 5f shell has several states in r²SCAN, and a calculation can end in one that is up to 0.1 eV per atom above the lowest, with another gap and another ranking of the magnetic orders.", "The ground state's moments on uranium are the spins alone, without the orbital moments that spin–orbit coupling brings. The real moments on uranium, and their order, may be quite different, or they may vanish.", "r²SCAN puts the filled 5f levels of uranium too high and the empty ones too low, so the real gap may be much wider than r²SCAN's.", "The ground state's two gaps alone don't show whether spin–orbit coupling has inverted the bands.", "r²SCAN+rVV10 can choose the wrong magnetic order, or give one to a crystal that really has none."], "values": {"band_gap_eV": 1.05, "gap_type": "direct", "least_direct_gap_eV": 1.05, "band_gap_with_spin_orbit_eV": null}, "structure": {"cell": {"a": 6.091, "b": 6.349, "c": 9.208, "beta": 107.97}, "sites": [["Cs", "2e", 0.2022, 0.25, 0.4477], ["Be", "2e", 0.1302, 0.25, 0.8431], ["U", "2e", 0.6896, 0.25, 0.9484], ["S", "2e", 0.1329, 0.25, 0.0703], ["S", "2e", 0.7926, 0.25, 0.698], ["S", "4f", 0.3294, 0.5041, 0.8096]], "relaxed_in": "r²SCAN+rVV10", "starting_structure": "a calculated one from the Alexandria database"}, "ground_state": {"method": "r²SCAN+rVV10", "program": "dft", "energy_above_hull_meV_per_atom": 45, "band_gap_eV": 0.24, "band_gap_with_spin_orbit_eV": 0.25, "magnetic_order": "antiferromagnetic"}, "run_times": {"this_property": ["HSE06 single point with band energies, 2 runs (28 atoms, 12 k-points, bands at 7 k-points, spin-polarised): 31 to 53 min each on 32 vCPUs (Intel Xeon).", "PBEsol+U single point, 2 runs (28 atoms, 6 k-points, spin-polarised): 24 s to 4.8 min each on 4 vCPUs (Intel Xeon).", "PBEsol+U search for the lowest filling of the orbitals (28 atoms, 6 k-points, spin-polarised, light settings): 10 min on 4 vCPUs (Intel Xeon).", "Together these used 46 vCPU-hours."]}}